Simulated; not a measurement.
{"formula": "Cs6ZnFeO5", "space_group": "Cm", "property": "refractive index and optical absorption", "method": {"name": "r²SCAN+U+rVV10 by independent particles, moved to HSE06's gap, without excitons, local fields, phonons or spin–orbit coupling", "program": "dft", "known_error": "We have no test on magnets, and in our tests on 54 other crystals with direct gaps over 1.2 eV, it missed the refractive index measured below the gap by 3% on average."}, "notes": ["In a magnet one shift for all transitions is crude, and those within an ion's own shell, which colour many such crystals, are missing.", "The onsets share the error of HSE06's gap. In our tests on 44 magnetic insulators of 3d metals, HSE06 missed the measured gap, mostly an edge of absorption, by 0.7 eV on average, and was usually too wide.", "The remaining notes are on the crystal's structure and ground state.", "In our tests on oxides, the gap in r²SCAN with a U missed measured ones by 0.5 eV on average, and was about as often too wide as too narrow.", "r²SCAN+U+rVV10 can choose the wrong magnetic order, or give one to a crystal that really has none."], "caution": "The crystal's structure or ground state is in some doubt; see the notes after the results.", "values": {"refractive_index_at_long_wavelengths": 1.9, "electronic_permittivity": 3.62, "refractive_index_at_589_nm": 1.98, "refractive_index_at_589_nm_by_polarisation": {"at 30° from a": 1.97, "along b": 1.98, "at 36° from c": 1.99}, "birefringence_at_long_wavelengths": 0.018, "birefringence_at_589_nm": 0.024, "abbe_number": null, "onset_of_direct_absorption_at_1_per_μm_eV": 2.83, "onset_above_band_gap_eV": 0.26, "onset_of_direct_absorption_at_10_per_μm_eV": 3.84, "direct_absorption_at_589_nm_per_μm": 0, "efficiency_of_an_ideal_solar_cell_0.5_μm_thick_by_direct_absorption_percent": 6.6}, "structure": {"cell": {"a": 7.392, "b": 12.234, "c": 7.233, "beta": 95.4}, "sites": [["Cs", "2a", 0, 0, 0], ["Cs", "2a", 0.294, 0, 0.628], ["Cs", "4b", 0.1308, 0.2584, 0.3187], ["Cs", "4b", 0.1409, 0.2883, 0.8185], ["Zn", "2a", 0.436, 0, 0.1439], ["Fe", "2a", 0.8298, 0, 0.5105], ["O", "2a", 0.6008, 0, 0.3657], ["O", "4b", 0.3429, 0.1322, 0.0439], ["O", "4b", 0.4401, 0.3694, 0.5929]], "relaxed_in": "r²SCAN+U+rVV10 (U = 2.5 eV on Fe)", "starting_structure": "a calculated one from the Open Quantum Materials Database"}, "ground_state": {"method": "r²SCAN+U+rVV10", "program": "dft", "energy_above_hull_meV_per_atom": 8, "magnetic_order": "antiferromagnetic", "kind_of_order_is_decided_in_this_method": false}, "notes_on_the_results": {"notes": ["Every transition is moved up by 0.54 eV, which makes the least direct gap 2.63 eV, as in HSE06. The band gap in HSE06 is 2.57 eV, and without phonons nothing is absorbed between the two.", "The transition across r²SCAN+U+rVV10's least direct gap is weak: its Kane energy 2|p|²/m is 0.14 eV, as a mean over polarisations. The first transition at that point whose mean Kane energy is 1 eV or more lies 2.34 eV higher.", "Some polarisation reaches 1 per μm at 2.76 eV, and at 3.11 eV all of them do, a spread of 0.35 eV. The first polarisation lies at 49° from a and the last at 42° from a, 86° apart.", "Up to 10 eV, the mean ε₂, smoothed by 0.1 eV, has peaks of 0.82 at 3.4 eV and 3.2 at 6.0 eV.", "The mean index rises by 0.0802 from 656 to 486 nm, for an Abbe number of 12.3, which doesn't count, since the crystal absorbs at or near those wavelengths.", "Sunlight (AM1.5G) offers 5.3 mA/cm² above the band gap of 2.57 eV, of which a film 500 nm thick on a mirror, with no reflection at its front, absorbs 3.2 by direct transitions. With only the radiative loss of a perfect absorber with that gap, a film's efficiency would be 6.6%.", "The remaining notes are on the crystal's structure and ground state.", "The magnetic order is undecided, since the lowest states are too close to rank with confidence. The spins lie 7.1 Å or more apart and hardly couple, so they would be paramagnetic at all but the lowest temperatures.", "The gap depends on the order: in r²SCAN+U+rVV10 and on the same k-points, another state, with a net moment of 4.0 μB per formula unit, has a gap that is 0.14 eV narrower."]}, "run_times": {"this_property": ["HSE06 single point with band energies (26 atoms, 12 k-points, bands at 7 k-points, spin-polarised): 69 s on 32 vCPUs (Intel Xeon).", "r²SCAN+U+rVV10 single point with independent-particle optics (26 atoms, 64 k-points, 32-point k-mesh for the optics, 240 bands, k·p interpolation between the k-points, spin-polarised): 5.7 min on 16 vCPUs (Intel Xeon).", "r²SCAN+U+rVV10 single point with independent-particle optics (26 atoms, 64 k-points, 1 k-point for the optics, 55 empty bands, spin-polarised): 5.8 min on 16 vCPUs (Intel Xeon).", "Together these used 3.7 vCPU-hours."]}}